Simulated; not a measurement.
{"formula": "PbTm2S4", "space_group": "Pnma", "property": "relaxed structure and formation energy", "method": {"name": "r²SCAN", "program": "Our DFT code, and our DFT code for spin–orbit coupling", "known_error": "On compounds of trivalent lanthanides with 4f in the core in our tests, it missed measured volumes by 1.5% and five formation enthalpies by 0.1 eV per atom on average. Its competing phases and elements may have used any of our builds. Put on one zero, their energies agreed within 0.13 meV per atom in nine of ten, but about one magnetic run in fifty ended in another state."}, "notes": ["The values with spin–orbit coupling rest on a further run, with no atom moved. All the others leave it out. In our tests on four compounds of Pb, formation energies lay 0.12 eV per atom below measured enthalpies on average without the coupling, and 0.03 below with it.", "The hull is built from a list of measured and predicted phases of these elements, in the same method. Most of those were relaxed by a learned potential and then loosely by DFT, which in a few left the potential's cell as it was.", "A label such as Tm1 counts that element's sites, in the structure's order.", "Tm is calculated as trivalent, with its 4f electrons held in the core, so their moment and levels are left out. Its PAW file is pslibrary's, regenerated with an added f projector that was set by agreement with VASP.", "The gap in r²SCAN is usually too narrow, unless a real 4f level lies inside it.", "With spin–orbit coupling a gap in r²SCAN is usually too narrow, so it needn't be nearer the real one than the gap without."], "structure": {"cell": {"a": 11.952, "b": 3.919, "c": 14.238}, "sites": [["Pb", "4c", 0.2268, 0.25, 0.1634], ["Tm", "4c", 0.0599, 0.25, 0.3903], ["Tm", "4c", 0.0838, 0.25, 0.8997], ["S", "4c", 0.0882, 0.25, 0.576], ["S", "4c", 0.2948, 0.25, 0.832], ["S", "4c", 0.3742, 0.25, 0.5274], ["S", "4c", 0.4806, 0.25, 0.2871]], "relaxed_in": "r²SCAN", "before_relaxation": {"source": "a calculated one from the Materials Project", "space_group": "Pnma", "cell": {"a": 11.957, "b": 3.918, "c": 14.183}, "sites": [["Pb", "4c", 0.237, 0.25, 0.1633], ["Tm", "4c", 0.0616, 0.25, 0.3884], ["Tm", "4c", 0.0833, 0.25, 0.9003], ["S", "4c", 0.088, 0.25, 0.5753], ["S", "4c", 0.2947, 0.25, 0.832], ["S", "4c", 0.3738, 0.25, 0.5285], ["S", "4c", 0.4752, 0.25, 0.2855]]}}, "values": {"formation_energy_eV_per_atom": -1.911, "energy_above_hull_meV_per_atom": 0, "band_gap_eV": 2.68, "gap_is_direct": false, "least_direct_gap_eV": 2.75, "density_g_per_cm3": 6.71, "volume_Å3_per_atom": 23.82, "magnetic_order_without_4f_moments": "none", "formation_energy_with_spin_orbit_eV_per_atom": -1.871, "band_gap_with_spin_orbit_eV": 2.22, "least_direct_gap_with_spin_orbit_eV": 2.45, "dimensions_of_bonding": 3, "is_polar": false, "nearest_neighbours_Å": {"Tm–S": 2.65, "Pb–S": 3.01}, "neighbours": {"Pb": "8 S at 3.01 to 3.51 Å", "Tm1 and Tm2": "6 S at 2.65 to 2.75 Å [TmS₆ octahedron, angles 85 to 103°]", "S1": "3 Tm (1 at 2.67 and 2 at 2.68 Å) and 2 Pb at 3.21 Å", "S2 and S3": "3 Tm at 2.70 to 2.75 Å and 2 Pb at 3.01 to 3.11 Å", "S4": "3 Tm (2 at 2.65 and 1 at 2.70 Å) and 2 Pb at 3.03 and 3.51 Å"}, "shortest_distances_of_other_pairs_Å": {"Pb–Tm": 3.8, "Pb–Pb": 3.92, "Tm–Tm": 3.92}, "lowest_mixture_of_other_formulas": [{"formula": "Tm2S3", "space_group": "Ia-3", "share_of_atoms": 0.714, "formation_energy_eV_per_atom": -2.397, "structure_is_from": "the Materials Project"}, {"formula": "PbS", "space_group": "Fm-3m", "share_of_atoms": 0.286, "formation_energy_eV_per_atom": -0.666, "structure_is_from": "the Materials Project"}], "energy_above_that_mixture_meV_per_atom": -9}, "notes_on_the_results": {"notes": ["DFT reaches this structure both by itself and after a learned potential has taken the relaxation's first steps. No distortion of lower symmetry was looked for, except any that an order of spins or orbitals brings, so the crystal may be unstable against one.", "Through its 8 S, Pb shares faces with 2 Pb and 2 Tm, edges with 5 Tm, and corners with 2 Pb and 8 Tm. Through its 6 S, Tm1 shares faces with 2 Pb, edges with 4 Tm, and corners with 6 Pb and 4 Tm (Tm–S–Tm 119 to 132°). Through its 6 S, Tm2 shares edges with 5 Pb and 4 Tm, and corners with 2 Pb and 4 Tm (Tm–S–Tm 119 to 132°).", "The formation energy is relative to fcc Pb, hcp Tm (with weak ferromagnetic 5d moments in r²SCAN; another order or stacking of that metal may lie slightly lower) and orthorhombic S₈.", "Another structure of this formula, one from the Materials Project in space group Cmc2_1, lies 2 meV per atom below the crystal, which counts as a tie, and has nearly the same volume.", "The relaxed crystal is itself among the listed phases, one from the Materials Project, and the Materials Project or the COD lists a sample in its space group.", "Formation energies here have false steps from one lanthanide to the next. The energy above the hull mostly cancels these steps. These calculations overstate the lanthanides' contraction. In our r²SCAN tests against measured cells, insulators' volumes were typically 2% too large with Pr or Nd and 1 to 2% too small with Dy to Tm, against 0.5% too large with Y, La or Lu. Tm's empty 4f level may really lie below the conduction band, and narrow the gap.", "No moments survive from a start with parallel spins.", "The band gap is indirect, from Γ to a point near k = (0.06, 0.42, 0.44). The least direct gap lies at Γ. Here k is in the reciprocal axes of the conventional cell.", "The earlier builds can't add it with PAW files that hold 4f electrons in the core. The two runs' gaps are 2.19 eV with the coupling and 2.65 eV without it, and the gap that is given adds that change to the ground state's own."]}, "run_times": {"relaxation_and_ground_state": ["The learned potential PET-OMat, first guess at the structure, which DFT may not use (28 atoms): 8 s on 4 vCPUs (AMD EPYC).", "Our DFT code, r²SCAN single point, 2 runs (28 atoms, 20 k-points, spin-polarised): 42 to 44 s each on 4 vCPUs (AMD EPYC).", "Our DFT code, r²SCAN single point (28 atoms, 56 k-points): 13 s on 16 vCPUs (AMD EPYC).", "Our DFT code, r²SCAN relaxation, 4 runs (28 atoms): from 12 s (12 k-points, 2 steps) to 31 s (20 k-points, 8 steps) on 16 vCPUs (AMD EPYC), summing to 76 s.", "Our DFT code, r²SCAN single point with band energies, 2 runs (28 atoms, 20 k-points): 15 s (bands at 26 k-points) and 25 s (bands at 65 k-points) on 16 vCPUs (AMD EPYC).", "Our DFT code, r²SCAN single point with band energies (28 atoms, 12 k-points, bands at 13 k-points): 50 s on 16 vCPUs (Intel Xeon).", "Our DFT code, r²SCAN+SOC single point with band energies (28 atoms, 12 k-points, bands at 13 k-points, with a search for the band edges over many further k-points): 2.7 min on 16 vCPUs (Intel Xeon).", "Together these used 97 vCPU-minutes."]}}